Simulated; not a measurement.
{"title": "Selective deposition: WOCl₄ [tetrachlorooxotungsten] on a layer of the inhibitor SiMe₃(NMe₂) [(dimethylamino)trimethylsilane] on amorphous Al₂O₃ with 7.2 OH per nm²", "layer": {"each_molecule_binds_by": "SiMe₃(NMe₂) + H* → SiC₃H₉* + C₂H₇N", "molecules_in_the_full_cell": 3, "molecules_per_nm2": 2.7, "note": "The layer is taken as given here, whether or not it would form and last at a process's temperature."}, "notation": "A star marks what is bound to the surface, and an inhibitor's group is written as its formula in square brackets.", "series": [{"series": "Selective deposition: WOCl₄ [tetrachlorooxotungsten] on a layer of SiMe₃(NMe₂) [(dimethylamino)trimethylsilane] on each surface", "what_changes": "the surface"}, {"series": "Selective deposition: each precursor on a layer of SiMe₃(NMe₂) [(dimethylamino)trimethylsilane] on amorphous Al₂O₃ with 7.2 OH per nm²", "what_changes": "the precursor"}, {"series": "Selective deposition: WOCl₄ [tetrachlorooxotungsten] on a layer of each inhibitor on amorphous Al₂O₃ with 7.2 OH per nm²", "what_changes": "the inhibitor"}], "method": {"slab": "The slab was cut from a glass that the learned potential PET-MAD-S 1.6 quenched from the melt, and that r²SCAN+rVV10 relaxed to zero stress. Its lower part is held, and carries three split water molecules. That potential placed the water, and annealed the slab, and r²SCAN+rVV10 then chose among several forms. Learned potentials proposed the layer's packing. For this record DFT relaxed all but the 52 held atoms of the slab's 147 (Al₃₆Si₃C₉H₃₈O₆₁), in a periodic cell of 10.36 by 10.70 Å at 90° (1.11 nm²) that is 30 Å high. Those atoms and that height are the full layer's.", "dft": "Plane-wave PAW DFT, with a cutoff of 540 eV (around which the plane waves fade out), the Γ point alone, Gaussian smearing of 0.01 eV and a dipole correction. Each gas is one molecule in a box, at the same cutoff. Structures were converged on r²SCAN+rVV10's own forces, to 0.05 eV/Å, or at worst 0.1, unless a doubt says otherwise, by our optimiser, in which a learned potential only chooses the next point. Each energy is then a single point with a search for lower electronic states, magnetic ones included. The values in HSE06-D3(BJ), optB88-vdW, rev-vdW-DF2 and ωB97M-V are such single points on r²SCAN+rVV10's structures, and not those methods' own minima or saddles.", "search": "The structures were proposed by the potential PET-MAD (PET-MAD-S 1.6, learned from r²SCAN without spin), with D3(BJ) added. For binding, the whole precursor was dropped on the layer from up to 32 starts, and the lowest were briefly annealed with the layer. A reaction's own start counts as bound too, unless the potential's way in to it has a hump that would hinder it. A lower start behind such a hump is noted, or listed as a reaction if it binds by over 1.8 eV. Each search's energies count from the lowest, in DFT, of a few forms of the layer alone, among them any lower one that it had itself made. These reactions were searched, unless a note says otherwise: the sort that is fastest on the clean face and up to two others, at the roomiest places that the layer leaves, and the likeliest of a few sorts of attack on the inhibitor. For each, the precursor was lowered into the layer from up to 32 starts, held with its bonds half made, and annealed. The lowest structures were climbed to saddles, or scanned along those bonds. Where the top was low, the precursor was also drawn back out by stages, to look for a higher point on its way in. DFT then converged the best path's top and its products, but didn't follow the path between them. A saddle has a negative curvature in DFT along the reacting bonds, and may have soft unstable motions besides. Where none was reached, the top is a structure that springs held, without the springs' energy, which can lie above or below the true saddle. Where the way in has a top too, the values are for the one whose free energy at 500 K is estimated to be higher, and each rate takes whichever is higher by its own method and temperature. A second learned potential also annealed some of the best structures, and its structure is used where DFT found that clearly lower. A lower pose or path, or another reaction altogether, may exist.", "states": "All of these are r²SCAN+rVV10's, unless a key names another method. An atom's number is its place in the cell, and a bonded neighbour is any atom within about 1.3 times the sum of the covalent radii, which at a saddle can be a mere contact. Energies count from the surface before the step, with any arriving gas far away. A slab's gap and edges are those of the whole thin slab at its k-points, surface states and underside included, so they aren't the material's own. The dipole is the whole cell's, and is positive where its positive end is on top. The room above a site is the mean distance to the inhibitors' nearest heavy atom from points 1.5, 3 and 4.5 Å above it, each counted up to 6 Å. Positions are those of the precursor and the atoms that hold it, with the vacuum along +z.", "rates": "Rates are by transition-state theory, from each named method's energies on r²SCAN+rVV10's structures, with a value for each temperature. The spread is the range of the methods' logarithms. rev-vdW-DF2 and optB88-vdW are close kin, so their agreement shows little. Gases are ideal, with their translation, rigid rotation, symmetry number and spin. Calculated vibrations are r²SCAN+rVV10's harmonic ones, of the whole molecule and of the surface's light atoms that it engages. A small imaginary one counts as real, and any under 50 cm⁻¹ is raised to that. Vibrations from the clean face are r²SCAN+rVV10's harmonic ones for the same sort of state without the inhibitor, so they leave out any entropy that crowding takes. Estimated vibrations come from a rule of ours, which turns a gas's rigid motions into soft vibrations and is fitted to calculated ones, so their prefactors are only typical ones. On 919 calculated states, most of them outside that fit, it misses the free energy's thermal part by 12% on average (about 13-fold in a rate at 280 °C), and by far more with bulky ligands, so it's shifted to match a like calculated state where there is one. Every site is taken to cover 0.2 nm², to match the calculated one, to ignore its neighbours and to trap each molecule that strikes it while it's empty. Desorption follows from that by detailed balance. “At once” marks a constant over kT/h, about 10¹³ s⁻¹, where this theory fails and no spread is given. A reaction's rate is how fast an unreacted site is converted for good, if that were its only reaction. A product can fall back until its by-product leaves, or until a further step uses it up, which is assumed to take a second. Only the time that a site spends unreacted is counted, so a rate can exceed that step's. The rate includes the wait for a molecule, so it can't exceed the collisions, and methods that all reach that limit may still differ on the barrier. Tunnelling, other conformers and a weakly bound molecule's free gliding are left out, so the spread isn't the whole error. These are single steps on an ideal face, and not rates of growth."}, "known_errors": ["This method's transition states missed our check against measurements: r²SCAN+rVV10 put 18 of 19, mostly of small molecules on silicon and metals, lower against the gas than experiments do, and was off by 0.38 eV on average (76% of their mean size, or 3.7 decades in a rate at 250 °C), and rev-vdW-DF2 by 0.30 eV (59%). A second check judged r²SCAN+rVV10's mean errors by pass marks that we fixed beforehand. Its measurements are mostly of small molecules, and its desorptions mostly of weakly bound ones, near 200 K. The 55 free-energy barriers to desorption from metals were 22% off, mostly too high, which passes, but is no better than guessing one value for all (rev-vdW-DF2 was 30% off, mostly too low, and misses). Without Au and Ag r²SCAN+rVV10's error is 32%, which would miss. The 31 on bare oxides and graphite were 18% off, which passes (rev-vdW-DF2 was 29% off, and misses). The 20 prefactors of desorption were 1.5 decades off, mostly too high, which only just passes, but is no better than guessing one value for all. The 16 free-energy barriers to a first reaction on metals were 26% off, mostly too low, which misses (rev-vdW-DF2 was 26% off, mostly too low, and misses). The 14 free-energy barriers to a layer's decomposition on metals were 51% off, mostly too high, which misses, and is no better than guessing one value for all (rev-vdW-DF2 was 50% off, and misses). The worst was four times too high, in a perfect layer that left its fragments no free site, and 3 more layers gave no value. The 10 chances that a precursor reacts at a collision were 4.2 decades off, too high in 8, which misses, and is no better than guessing one value for all (rev-vdW-DF2 was 4.0 decades off, too high in 8, and misses). About half of those references are our estimates from the dose that saturates a face, whereas the calculation is for its best site. The 12 chances that H₂ or CH₄ reacts at a collision with a metal were 1.6 decades off, too high in 12, which passes (rev-vdW-DF2 was 1.0 decades off, too high in 10, and passes). The 43 full layers' densities were 27% off, which misses. On metals the outcome was right for 42 of 43 molecules that react on heating, and 18 of 27 that leave whole, which misses. Another 5 of its slowest cases hadn't ended. No rate was checked for a precursor of Mo, Ru or Hf, on a native oxide, or for any precursor on a layer.", "The layer is one packing in a small periodic cell, on an ideal slab, and a missing molecule repeats in every cell. A real layer has a range of gaps, and boundaries and dirt, and can spread aside to make room. A co-reactant can also change it, as by hydrolysing a silane's remaining ligands. So these numbers don't say whether a real film grows. No barrier in a layer has been checked against a measurement.", "Forty cases on layers were searched again, from another seed and with twice the effort. In r²SCAN+rVV10, 76 bound states moved by 0.06 eV on average (5% of the binding), and three were lower by 0.2 to 0.9 eV. 126 reactions' tops moved by 0.15 eV (13% of their mean distance from the gas's level): 12 were lower by 0.2 to 1.3 eV, and 14 higher by 0.2 to 1.0. So the fastest rate at 250 °C moved over a hundredfold on 17 of 75 faces. Both searches share their potentials and their rules for sites, and can miss the same path.", "Outside the rates, energies are electronic ones, extrapolated to no smearing, with no zero-point, thermal or entropy terms and no spin–orbit coupling. They hold for this slab and coverage, and the slab's size wasn't varied for this case.", "These are calculated steps on ideal slabs, and no forecast of whether or where a film grows, even where the methods agree. A rule that we built on such steps called 22 of 50 published cases of selective deposition rightly (44%), where always saying “no selectivity” gets 25.", "The Al₂O₃ slab isn't in its lowest form. The values here count from the slab as it was prepared, unless they say otherwise."], "doubts": ["This is one patch of 1.1 nm² of one glass, whose sites differ from each other and from other patches'."], "on_the_full_layer": {"the_layer_alone": {"room_above_the_roomiest_site_Å": 3.3, "gap_eV": {"r²SCAN+rVV10": 4.08, "HSE06-D3(BJ)": 4.98}, "band_edges_from_the_vacuum_eV": {"r²SCAN+rVV10": {"highest_filled": -6.45, "lowest_empty": -2.37}, "HSE06-D3(BJ)": {"highest_filled": -7.12, "lowest_empty": -2.15}}, "dipole_e_Å": -0.4}, "binding": {"value": {"quantity": "adsorption energy of the whole precursor, which is negative where it binds", "eV": {"r²SCAN+rVV10": -0.7, "HSE06-D3(BJ)": -0.88, "optB88-vdW": -0.88, "rev-vdW-DF2": -0.57}, "agreement": "The slab's 4 methods with dispersion agree on the sign, and span 0.31 eV, or 44% of r²SCAN+rVV10's value."}, "held_by": "hydrogen bonding of its Cl to the face's H", "shortest_distances_Å": {"its Cl to the face's H": 2.33}, "height_of_its_W_above_the_undisturbed_layer's_highest_heavy_atom_Å": 0.3, "bader_charge_of_the_bound_molecule_e": -0.03}, "reactions": [{"sort": "exchange of its Cl with the face's O–H", "equation": "O–H* + WOCl₄ → O–WOCl₃* + HCl"}, {"sort": "scission of its W–Cl bond", "equation": "WOCl₄ → WOCl₃* + Cl*", "outcome": "Its products didn't keep their bonds as DFT relaxed them."}, {"sort": "an attack across the Si–O bond that anchors the inhibitor", "equation": "O–[C₃H₉Si]* + WOCl₄ → O–WCl₄(O[C₃H₉Si])*", "outcome": "DFT converged a saddle, which in the learned potential leads from the whole precursor to the products. On the way in between the inhibitors, the potential found no hump that lay above both its own top of the reaction and a level 1.1 eV under the gas.", "values": [{"quantity": "energy of the saddle, from the layer and the gas apart", "eV": {"r²SCAN+rVV10": 0.81, "HSE06-D3(BJ)": 0.82, "optB88-vdW": 0.65, "rev-vdW-DF2": 0.91}, "agreement": "The slab's 4 methods with dispersion agree on the sign, and span 0.26 eV, or 32% of r²SCAN+rVV10's value."}, {"quantity": "barrier, from the bound precursor to the saddle", "eV": {"r²SCAN+rVV10": 1.51, "HSE06-D3(BJ)": 1.7, "optB88-vdW": 1.54, "rev-vdW-DF2": 1.48}, "agreement": "The slab's 4 methods with dispersion span 0.22 eV, or 15% of r²SCAN+rVV10's value."}, {"quantity": "reaction energy with all the products on the surface, from the layer and the gas apart", "eV": {"r²SCAN+rVV10": -0.92, "HSE06-D3(BJ)": -1.06, "optB88-vdW": -0.99, "rev-vdW-DF2": -0.72}, "agreement": "The slab's 4 methods with dispersion agree on the sign, and span 0.34 eV, or 37% of r²SCAN+rVV10's value."}], "states": [{"state": "the reaction's top", "energy_eV": 0.81, "lengths_Å": {"Si109–O149": 1.95, "W148–O105": 1.97, "Si109–O105": 2.14}, "height_of_its_W_above_the_undisturbed_layer's_highest_heavy_atom_Å": -0.7, "bonded_neighbours_Å": {"O105": "Al75 1.89, W148 1.97, Si109 2.14", "Si109": "C118 1.85, C110 1.87, C114 1.90, O149 1.95, O105 2.14", "W148": "O149 1.76, O105 1.97, Cl151 2.30, Cl152 2.30, Cl150 2.34, Cl153 2.42", "O149": "W148 1.76, Si109 1.95"}, "bader_charges_e": {"O105": -1.37, "Si109": 2.97, "W148": 2.75, "O149": -1.05}, "gap_eV": {"r²SCAN+rVV10": 1.78, "HSE06-D3(BJ)": 2.69}, "dipole_e_Å": -0.65}, {"state": "the products on the surface", "energy_eV": -0.92, "lengths_Å": {"Si109–O149": 1.7, "W148–O105": 1.8, "Si109–O105": 3.68}, "height_of_its_W_above_the_undisturbed_layer's_highest_heavy_atom_Å": -0.8, "bonded_neighbours_Å": {"O105": "W148 1.80, Al75 1.85", "Si109": "O149 1.70, C110 1.85, C118 1.85, C114 1.86", "W148": "O105 1.80, O149 1.82, Cl151 2.30, Cl152 2.36, Cl150 2.38, Cl153 2.42", "O149": "Si109 1.70, W148 1.82"}, "bader_charges_e": {"O105": -1.16, "Si109": 3.02, "W148": 2.82, "O149": -1.26}, "gap_eV": {"r²SCAN+rVV10": 2.21, "HSE06-D3(BJ)": 3.14}, "dipole_e_Å": -0.7}]}], "rates": {"celsius": [250, 400, 550], "gas_pressure_Pa": 10, "log10_collisions_with_a_site_per_second": [4.1, 4.0, 4.0], "the_whole_molecule": {"vibrations": "estimated", "entropy_of_adsorption_J_per_mol_K_at_400_C_and_1_bar": -170, "desorption": {"log10_prefactor_per_second_at_400_C": 16.7, "arrhenius_activation_energy_eV_at_400_C": {"r²SCAN+rVV10": 0.56, "optB88-vdW": 0.74, "HSE06-D3(BJ)": 0.74}, "log10_rate_constant_per_second": {"r²SCAN+rVV10": [11.3, 12.6, "at once"], "rev-vdW-DF2": [12.6, "at once", "at once"], "optB88-vdW": [9.6, 11.2, 12.2], "HSE06-D3(BJ)": [9.6, 11.2, 12.2], "spread": [3.0, null, null]}}, "log10_share_of_sites_taken_if_it_did_not_react": {"r²SCAN+rVV10": [-7.2, -8.5, -9.3], "rev-vdW-DF2": [-8.5, -9.5, -10.1], "optB88-vdW": [-5.5, -7.2, -8.2], "HSE06-D3(BJ)": [-5.5, -7.2, -8.2], "spread": [3.0, 2.3, 1.9]}}, "reactions": [{"equation": "O–H* + WOCl₄ → O–WOCl₃* + HCl"}, {"equation": "O–[C₃H₉Si]* + WOCl₄ → O–WCl₄(O[C₃H₉Si])*, where the inhibitor's group is in square brackets", "note": "By r²SCAN+rVV10 at 550 °C its product mostly falls back, so its rate rests on the assumed further step, and would be higher if that is quicker.", "vibrations": "calculated and estimated", "over_its_transition_state_from_the_bound_molecule": {"log10_prefactor_per_second_at_400_C": 11.6, "log10_rate_constant_per_second": {"r²SCAN+rVV10": [-2.7, 0.5, 2.5], "rev-vdW-DF2": [-2.4, 0.7, 2.7], "optB88-vdW": [-3.0, 0.3, 2.4], "HSE06-D3(BJ)": [-4.5, -0.9, 1.3], "spread": [2.1, 1.6, 1.4]}}, "log10_rate_per_site_per_second_if_it_were_the_only_reaction": {"r²SCAN+rVV10": [-9.9, -8.3, -9.1], "rev-vdW-DF2": [-10.9, -9.5, -10.3], "optB88-vdW": [-8.4, -7.5, -8.7], "HSE06-D3(BJ)": [-10.0, -8.1, -8.2], "spread": [2.5, 2.0, 2.1]}}]}}, "on_the_layer_with_one_molecule_missing": {"doubts": ["Some of these results are doubtful; see the notes after them."], "the_layer_alone": {"room_above_the_roomiest_site_Å": 4.3, "gap_eV": {"r²SCAN+rVV10": 4.16, "HSE06-D3(BJ)": 5.06}, "band_edges_from_the_vacuum_eV": {"r²SCAN+rVV10": {"highest_filled": -6.48, "lowest_empty": -2.32}, "HSE06-D3(BJ)": {"highest_filled": -7.15, "lowest_empty": -2.1}}, "dipole_e_Å": -0.36}, "binding": {"value": {"quantity": "adsorption energy of the whole precursor, which is negative where it binds", "eV": {"r²SCAN+rVV10": -1.34, "HSE06-D3(BJ)": -1.53, "optB88-vdW": -1.45, "rev-vdW-DF2": -1.12, "ωB97M-V": -1.44}, "agreement": "The slab's 5 methods with dispersion agree on the sign, and span 0.41 eV, or 31% of r²SCAN+rVV10's value."}, "held_by": "bonding of its W to the face's O and hydrogen bonding of its Cl to the face's H", "shortest_distances_Å": {"its Cl to the face's H": 2.39, "its W to the face's O": 2.08}, "height_of_its_W_above_the_undisturbed_layer's_highest_heavy_atom_Å": -1.6, "bader_charge_of_the_bound_molecule_e": -0.21}, "reactions": [{"sort": "exchange of its Cl with the face's O–H", "equation": "O–H* + WOCl₄ → O–WOCl₃* + HCl", "outcome": "DFT converged a saddle, which in the learned potential leads from the whole precursor to the products. On the way in between the inhibitors, the potential found no hump that lay above both its own top of the reaction and a level 1.1 eV under the gas.", "values": [{"quantity": "energy of the saddle, from the layer and the gas apart", "eV": {"r²SCAN+rVV10": -0.8, "HSE06-D3(BJ)": -0.96, "optB88-vdW": -0.9, "rev-vdW-DF2": -0.6, "ωB97M-V": -0.82}, "agreement": "The slab's 5 methods with dispersion agree on the sign, and span 0.36 eV, or 45% of r²SCAN+rVV10's value."}, {"quantity": "barrier, from the bound precursor to the saddle", "eV": {"r²SCAN+rVV10": 0.54, "HSE06-D3(BJ)": 0.56, "optB88-vdW": 0.55, "rev-vdW-DF2": 0.52, "ωB97M-V": 0.62}, "agreement": "The slab's 5 methods with dispersion span 0.10 eV, or 19% of r²SCAN+rVV10's value."}, {"quantity": "that top less the same reaction's on the clean face, each from its own reactants apart, in its own cell and at its own best site, which needn't be the same one", "eV": {"r²SCAN+rVV10": 0.57, "HSE06-D3(BJ)": 0.54, "optB88-vdW": 0.4, "rev-vdW-DF2": 0.49, "ωB97M-V": 0.54}, "agreement": "The slab's 5 methods with dispersion agree on the sign, and span 0.17 eV, or 30% of r²SCAN+rVV10's value."}, {"quantity": "reaction energy with all the products on the surface, from the layer and the gas apart", "eV": {"r²SCAN+rVV10": -1.43, "HSE06-D3(BJ)": -1.74, "optB88-vdW": -1.61, "rev-vdW-DF2": -1.32, "ωB97M-V": -1.61}, "agreement": "The slab's 5 methods with dispersion agree on the sign, and span 0.42 eV, or 29% of r²SCAN+rVV10's value."}, {"quantity": "reaction energy with its last product in the gas, from the layer and the gas apart", "eV": {"r²SCAN+rVV10": -1.2, "HSE06-D3(BJ)": -1.48, "optB88-vdW": -1.34, "rev-vdW-DF2": -1.11, "ωB97M-V": -1.37}, "agreement": "The slab's 5 methods with dispersion agree on the sign, and span 0.37 eV, or 31% of r²SCAN+rVV10's value."}], "states": [{"state": "the reaction's top", "energy_eV": -0.8, "lengths_Å": {"H108–Cl139": 1.49, "W136–O107": 1.9, "O107–H108": 1.32, "W136–Cl139": 2.72}, "height_of_its_W_above_the_undisturbed_layer's_highest_heavy_atom_Å": -1.8, "bonded_neighbours_Å": {"O107": "W136 1.90, Al73 1.93", "H108": "Cl139 1.49", "W136": "O137 1.68, O107 1.90, Cl138 2.28, Cl141 2.31, Cl140 2.39, Cl139 2.72", "Cl139": "H108 1.49, W136 2.72"}, "bader_charges_e": {"O107": -1.24, "H108": 0.5, "W136": 2.74, "Cl139": -0.54}, "gap_eV": {"r²SCAN+rVV10": 1.68, "HSE06-D3(BJ)": 2.63}, "dipole_e_Å": -0.83}, {"state": "the products on the surface", "energy_eV": -1.43, "lengths_Å": {"H108–Cl139": 1.29, "W136–O107": 1.78, "O107–H108": 4.56, "W136–Cl139": 4.71}, "height_of_its_W_above_the_undisturbed_layer's_highest_heavy_atom_Å": -1.7, "bonded_neighbours_Å": {"O107": "W136 1.78, Al73 1.87", "H108": "Cl139 1.29", "W136": "O137 1.68, O107 1.78, Cl141 2.29, Cl138 2.33, Cl140 2.41", "Cl139": "H108 1.29"}, "bader_charges_e": {"O107": -1.17, "H108": 0.32, "W136": 2.74, "Cl139": -0.33}, "gap_eV": {"r²SCAN+rVV10": 1.91, "HSE06-D3(BJ)": 2.88}, "dipole_e_Å": -0.86}, {"state": "the surface without what leaves", "energy_eV": -1.2, "lengths_Å": {"W136–O107": 1.79}, "height_of_its_W_above_the_undisturbed_layer's_highest_heavy_atom_Å": -1.7, "bonded_neighbours_Å": {"O107": "W136 1.79, Al73 1.87", "W136": "O137 1.69, O107 1.79, Cl141 2.29, Cl138 2.31, Cl140 2.42"}, "bader_charges_e": {"O107": -1.19, "W136": 2.75}, "gap_eV": {"r²SCAN+rVV10": 2.06, "HSE06-D3(BJ)": 3.04}, "dipole_e_Å": -0.69}], "positions_Å": {"the reaction's top": "Al73 2.87 8.32 14.95; O107 3.23 8.24 16.85; H108 2.44 8.02 17.88; W136 4.69 8.29 18.06; O137 6.04 8.50 17.08; Cl138 5.56 8.42 20.17; Cl139 2.34 7.91 19.37; Cl140 4.28 10.64 18.18; Cl141 4.84 5.98 18.07"}}, {"sort": "scission of its W–Cl bond", "equation": "WOCl₄ → WOCl₃* + Cl*", "outcome": "Its products didn't keep their bonds as DFT relaxed them."}, {"sort": "an attack across the Si–O bond that anchors the inhibitor", "equation": "O–[C₃H₉Si]* + WOCl₄ → O–WOCl₃* + [C₃H₉Si]Cl"}], "rates": {"celsius": [250, 400, 550], "gas_pressure_Pa": 10, "log10_collisions_with_a_site_per_second": [4.1, 4.0, 4.0], "the_whole_molecule": {"vibrations": "estimated", "entropy_of_adsorption_J_per_mol_K_at_400_C_and_1_bar": -189, "desorption": {"log10_prefactor_per_second_at_400_C": 17.7, "arrhenius_activation_energy_eV_at_400_C": {"r²SCAN+rVV10": 1.34, "rev-vdW-DF2": 1.11, "optB88-vdW": 1.44, "HSE06-D3(BJ)": 1.52, "ωB97M-V": 1.43}, "log10_rate_constant_per_second": {"r²SCAN+rVV10": [4.8, 7.7, 9.5], "rev-vdW-DF2": [7.0, 9.4, 10.9], "optB88-vdW": [3.8, 6.9, 8.9], "HSE06-D3(BJ)": [3.0, 6.3, 8.4], "ωB97M-V": [3.9, 7.0, 8.9], "spread": [4.0, 3.1, 2.5]}}, "log10_share_of_sites_taken_if_it_did_not_react": {"r²SCAN+rVV10": [-0.8, -3.7, -5.5], "rev-vdW-DF2": [-2.9, -5.4, -6.9], "optB88-vdW": [-0.2, -2.9, -4.9], "HSE06-D3(BJ)": [0.0, -2.3, -4.4], "ωB97M-V": [-0.2, -3.0, -4.9], "spread": [2.9, 3.1, 2.5]}}, "reactions": [{"equation": "O–H* + WOCl₄ → O–WOCl₃* + HCl", "vibrations": "calculated and from the clean face and estimated", "over_its_transition_state_from_the_bound_molecule": {"log10_prefactor_per_second_at_400_C": 13.2, "arrhenius_activation_energy_eV_at_400_C": {"r²SCAN+rVV10": 0.55, "rev-vdW-DF2": 0.52, "optB88-vdW": 0.56, "HSE06-D3(BJ)": 0.57, "ωB97M-V": 0.62}, "log10_rate_constant_per_second": {"r²SCAN+rVV10": [8.0, 9.1, 9.9], "rev-vdW-DF2": [8.2, 9.3, 10.0], "optB88-vdW": [7.9, 9.1, 9.8], "HSE06-D3(BJ)": [7.8, 9.0, 9.8], "ωB97M-V": [7.2, 8.6, 9.4], "spread": [1.0, 0.7, 0.6]}}, "log10_reverse_rate_constant_per_second": {"r²SCAN+rVV10": [6.4, 7.6, 8.3], "rev-vdW-DF2": [5.6, 6.9, 7.7], "optB88-vdW": [5.6, 6.9, 7.8], "HSE06-D3(BJ)": [5.1, 6.5, 7.4], "ωB97M-V": [4.9, 6.4, 7.3], "spread": [1.5, 1.2, 1.0]}, "desorption_of_its_by_product": {"log10_rate_constant_per_second": {"r²SCAN+rVV10": [12.9, "at once", "at once"], "rev-vdW-DF2": ["at once", "at once", "at once"], "optB88-vdW": [12.6, 12.9, 13.1], "HSE06-D3(BJ)": [12.7, 13.0, 13.2], "ωB97M-V": [12.9, 13.1, "at once"]}}, "log10_chance_that_a_colliding_molecule_reacts_before_it_leaves": {"r²SCAN+rVV10": [0.0, 0.0, -0.2], "rev-vdW-DF2": [0.0, -0.4, -0.9], "optB88-vdW": [0.0, 0.0, 0.0], "HSE06-D3(BJ)": [0.0, 0.0, 0.0], "ωB97M-V": [0.0, 0.0, -0.1], "spread": [0.0, 0.4, 0.9]}, "log10_rate_per_site_per_second_if_it_were_the_only_reaction": {"r²SCAN+rVV10": [4.1, 4.0, 3.8], "rev-vdW-DF2": [4.1, 3.7, 3.1], "optB88-vdW": [4.1, 4.0, 4.0], "HSE06-D3(BJ)": [4.1, 4.0, 4.0], "ωB97M-V": [4.1, 4.0, 3.9], "spread": [0.0, 0.3, 0.9]}}, {"equation": "O–[C₃H₉Si]* + WOCl₄ → O–WOCl₃* + [C₃H₉Si]Cl, where the inhibitor's group is in square brackets", "vibrations": "estimated", "over_its_transition_state_from_the_bound_molecule": {"log10_prefactor_per_second_at_400_C": 13.2, "log10_rate_constant_per_second": {"r²SCAN+rVV10": [-0.9, 2.3, 4.3], "rev-vdW-DF2": [0.4, 3.3, 5.1], "optB88-vdW": [-0.1, 2.9, 4.8], "HSE06-D3(BJ)": [-1.0, 2.1, 4.2], "ωB97M-V": [-0.2, 2.7, 4.7], "spread": [1.4, 1.2, 0.9]}}, "log10_rate_per_site_per_second_if_it_were_the_only_reaction": {"r²SCAN+rVV10": [-1.7, -1.4, -1.2], "rev-vdW-DF2": [-2.5, -2.1, -1.8], "optB88-vdW": [-0.3, 0.0, -0.1], "HSE06-D3(BJ)": [-1.1, -0.1, -0.2], "ωB97M-V": [-0.5, -0.2, -0.3], "spread": [2.2, 2.1, 1.7]}}]}, "notes_on_the_results": {"doubts": ["D3's coefficients for W switch near these structures, by a step of about 0.09 eV for each such atom, so HSE06-D3(BJ)'s values are less sure."]}}, "run_times": ["annealing of the layer with the learned potential PET-MAD and D3(BJ), 2 runs (135 to 147 atoms): 353 to 649 s each on 16 vCPUs (AMD EPYC, Intel Xeon).", "search for the precursor's poses on the layer with the learned potential PET-MAD and D3(BJ), 2 runs (141 to 153 atoms): 830 to 1,074 s each on 16 vCPUs (AMD EPYC, Intel Xeon).", "search for the precursor's reaction in the layer with the learned potential PET-MAD and D3(BJ), 6 runs (141 to 153 atoms): 2,884 to 4,306 s each on 16 vCPUs (AMD EPYC).", "r²SCAN+rVV10 relaxation of a molecule in the DFT code, with the learned potential PET-MAD choosing the steps, 3 runs (2 to 14 atoms): 15 to 76 s each on 8 vCPUs (AMD EPYC, Intel Xeon).", "r²SCAN+rVV10 single point of a molecule in the DFT code, with a search for lower electronic states, 3 runs (2 to 14 atoms): 16 to 107 s each on 8 vCPUs (AMD EPYC, Intel Xeon).", "r²SCAN+rVV10 relaxation, with the learned potential PET-MAD choosing the steps, 22 runs (127 to 153 atoms): 26 to 380 s each on 16 vCPUs (AMD EPYC, Intel Xeon).", "anneals by molecular dynamics, and relaxations with a learned potential, and not DFT, 9 runs (141 to 153 atoms): 42 to 168 s each on one shared H100.", "r²SCAN+rVV10 single point, with a search for lower electronic states, 17 runs (127 to 153 atoms): 55 to 227 s each on 16 vCPUs (AMD EPYC, Intel Xeon).", "r²SCAN+rVV10 search for a saddle in the DFT code, with the learned potential PET-MAD choosing the steps, 6 runs (141 to 153 atoms): 77 to 371 s each on 16 vCPUs (AMD EPYC, Intel Xeon).", "rev-vdW-DF2 single point, with a search for lower electronic states, 2 runs (135 to 147 atoms): 52 to 55 s each on 16 vCPUs (AMD EPYC).", "optB88-vdW single point, with a search for lower electronic states, 2 runs (135 to 147 atoms): 37 to 46 s each on 16 vCPUs (AMD EPYC).", "HSE06-D3(BJ) single point, with a search for lower electronic states, 2 runs (135 to 147 atoms): 12 to 17 s each on one H200.", "rev-vdW-DF2 single point of a molecule in the DFT code, with a search for lower electronic states, 3 runs (2 to 14 atoms): 15 to 62 s each on 8 vCPUs (AMD EPYC, Intel Xeon).", "optB88-vdW single point of a molecule in the DFT code, with a search for lower electronic states, 3 runs (2 to 14 atoms): 11 to 76 s each on 8 vCPUs (AMD EPYC, Intel Xeon).", "HSE06-D3(BJ) single point of a molecule in the DFT code, with a search for lower electronic states, 3 runs (2 to 14 atoms): 14 to 93 s each on 8 vCPUs (AMD EPYC, Intel Xeon).", "rev-vdW-DF2 single points on 6 structures in the DFT code, with a search for lower electronic states (153 atoms): 258 s on 16 vCPUs (AMD EPYC).", "optB88-vdW single points on 6 structures in the DFT code, with a search for lower electronic states (153 atoms): 426 s on 16 vCPUs (AMD EPYC).", "HSE06-D3(BJ) single points on 6 structures in the DFT code, with a search for lower electronic states (153 atoms): 2,260 s on 16 vCPUs (Intel Xeon).", "r²SCAN+rVV10 force constants by finite differences in the DFT code, 6 runs (135 to 153 atoms): 97 to 2,317 s each on 16 vCPUs (AMD EPYC, Intel Xeon).", "r²SCAN+rVV10 force constants by finite differences in the DFT code (6 atoms): 112 s on 8 vCPUs (AMD EPYC).", "ωB97M-V single point, with a search for lower electronic states (135 atoms): 26 s on one H200.", "ωB97M-V single point of a molecule in the DFT code, with a search for lower electronic states, 3 runs (2 to 14 atoms): 35 to 279 s each on 8 vCPUs (AMD EPYC, Intel Xeon).", "rev-vdW-DF2 single points on 9 structures in the DFT code, with a search for lower electronic states (141 atoms): 2,993 s on 16 vCPUs (Intel Xeon).", "optB88-vdW single points on 9 structures in the DFT code, with a search for lower electronic states (141 atoms): 1,036 s on 16 vCPUs (Intel Xeon).", "HSE06-D3(BJ) single points on 9 structures in the DFT code, with a search for lower electronic states (141 atoms): 2,080 s on 16 vCPUs (AMD EPYC).", "ωB97M-V single points on 9 structures in the DFT code, with a search for lower electronic states (141 atoms): 8,387 s on 16 vCPUs (Intel Xeon)."]}